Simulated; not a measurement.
{"formula": "Mg2CdSeS2", "space_group": "Cmc2_1", "property": "point defect", "of": {"defect": "In on Cd's site"}, "method": {"name": "HSE06 supercell at one k-point, with the atoms held where r²SCAN+rVV10 left them after a search in PBEsol, and corrected for its size", "program": "VASP 6.6.1, with our DFT code for the band gap and the permittivities, and pydefect 0.10.1 for the correction", "known_error": "Twenty donors' levels were 0.13 eV from measured ones on average, but the eight deeper than 0.1 eV were 0.3 off and the worst 1.2."}, "notes": ["Charges from +1 to −1 were calculated, in a supercell of 48 atoms whose images lie 9.7 Å apart. There, at one mean-value k-point, away from Γ, VASP relaxed eleven defect structures with PBEsol, and then, with r²SCAN+rVV10, the best at each charge that the defect held. A relaxation stops, often at its first step in the second functional, once it is predicted to gain under 4 meV more in the first or 8 meV in the second, and that gain is counted. One that runs out of steps may have up to 50 meV left. The size correction (after Kumagai and Oba) uses a static permittivity of 7.0 to 7.7 by axis.", "Only the nearest neighbours are listed, so longer bonds may be left out.", "The remaining notes are on the crystal's structure and ground state.", "The gap in r²SCAN+rVV10 is typically 20 to 30% too narrow, by our tests."], "caution": "Some of these results are doubtful; see the notes after them.", "structure": {"cell": {"a": 12.379, "b": 7.112, "c": 6.644}, "sites": [["Mg", "8b", 0.1739, 0.1601, 0], ["Cd", "4a", 0, 0.3201, 0.4829], ["Se", "4a", 0, 0.3205, 0.8823], ["S", "8b", 0.1735, 0.1604, 0.3684]], "relaxed_in": "r²SCAN+rVV10", "starting_structure": "a calculated one from the Alexandria database"}, "values": {"host_band_gap_eV": 3.44, "stable_charges": null, "transition_levels": [{"charges": "+1/0", "above_valence_band_eV": null, "below_conduction_band_eV": null}, {"charges": "0/-1", "above_valence_band_eV": null, "below_conduction_band_eV": null}]}, "ground_state": {"method": "r²SCAN+rVV10", "program": "our DFT code", "energy_above_hull_meV_per_atom": 59, "magnetic_order": "none"}, "notes_on_the_results": {"notes": ["VASP then ran HSE06 on four of the defect's structures and on the perfect cell, with the atoms held. Those are the states that were stable in r²SCAN or might become so, and the hybrid hasn't tested any other charge. The valence-band top is the perfect cell's highest level, moved by r²SCAN's step from its k-point to the true top, and the gap of 3.4 eV is HSE06's by our DFT code.", "As the Fermi level rises through the gap, the defect's charge seems to go from +1 to 0, then −1. (+1/0) isn't settled: at a charge of 0, the study in r²SCAN, with self-interaction taken out, traps its electron, and the hybrid binds it less than that study does, and by under 0.6 eV if at all, on a structure from that study. Whatever that state's energy, the charges +1 and −1 cross 3.07 eV above the valence-band top and 0.37 eV below the conduction-band bottom, so the donor level is at least that deep. (0/−1) isn't settled: at a charge of 0, the study in r²SCAN, with self-interaction taken out, traps its electron, and the hybrid binds it less than that study does, and by under 0.6 eV if at all, on a structure from that study. The charge of −1 may not be stable at all, since the state at a charge of 0 may lie lower.", "Counting from the valence-band top, the study from r²SCAN+rVV10's energies, in the same gap, has (+1/0) at 2.55 eV. That study's energy at a charge of 0 isn't plain r²SCAN's, whose self-interaction tends to spread a carrier. The trapped electron's energy is taken from its orbital, as calculated in the same structure without that carrier. Not all of that study's levels are settled.", "At a charge of +1, it has 2 S at 2.48 Å and 2 Se at 2.56 Å, where Cd had 2 S at 2.55 Å and 2 Se at 2.65 Å. At a charge of −1, it has 2 S at 2.85 Å and 2 Se at 3.02 to 3.10 Å, where Cd had 2 S at 2.55 Å and 2 Se at 2.65 Å, and lies 0.7 Å off the site, and one Se atom has moved 0.7 Å away from the defect's site.", "With self-interaction taken out, the study in r²SCAN traps an electron 0.88 eV from the conduction-band bottom, at a charge of 0. Methods can differ by half an eV or more on such a carrier, even on one structure.", "These further numbers aren't settled. A state at a charge of 0 isn't counted, since a carrier is bound less than in r²SCAN with its self-interaction taken out. If it is counted, then by HSE06's own states, at +1, 0 and −1, (+1/0) lies 0.41 eV below the conduction-band bottom, and (0/−1) lies 0.33 eV below the conduction-band bottom.", "No starting structure put a second electron into the first one's distortion, so a state with two may lie lower than any here, which would deepen its level or add one.", "HSE06 often makes so wide a gap too narrow, by a few tenths of an eV or, in the widest, by over 2 eV, so levels may lie further from one edge or both than is given, and one just inside the true gap may be missed."]}, "run_times": {"this_property": ["Our DFT code, r²SCAN single point, 2 runs (12 atoms): 8 s (36 k-points) and 43 s (128 k-points) on 4 vCPUs.", "Our DFT code, r²SCAN single point with band energies, 3 runs (12 atoms): from 18 s (36 k-points, bands at 4 k-points) to 36 s (36 k-points, bands at 63 k-points) on 4 vCPUs (Intel Xeon), summing to 77 s.", "Our DFT code, HSE06 single point with band energies (12 atoms, 36 k-points, bands at 1 k-point): 70 s on 16 vCPUs (Intel Xeon).", "Our DFT code, r²SCAN DFPT Γ-point phonons, permittivity and Born charges with their ground state (12 atoms, 72 k-points, further k-points of its own for the field's response): 35 s on 16 vCPUs (AMD EPYC).", "pydefect, finite-size charge corrections, 18 runs: 2 to 4 s each on 4 vCPUs, summing to 43 s.", "Its runs, timed or not, include those on the perfect crystal, and the semilocal search for the defect's structures."]}}